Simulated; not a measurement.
{"formula": "LiYF4", "space_group": "I4_1/a", "property": "band gap", "method": {"name": "HSE06, without phonons or spin–orbit coupling, but for the values that name the coupling", "program": "dft"}, "notes": ["Coordinates of k are in the reciprocal axes of the conventional cell."], "caution": "The crystal's structure or ground state is in some doubt; see the notes after the results.", "values": {"band_gap_eV": 10.33, "gap_type": "indirect, but nearly direct", "valence_top_at": "zone-boundary point k = (0, 0, 1)", "conduction_bottom_at": "Γ", "least_direct_gap_eV": 10.34, "least_direct_gap_at": "Γ", "band_gap_with_spin_orbit_eV": 10.33}, "measured": ["Measured: band gap 10.3 eV (scheelite, single crystal).", "Measured: band gap 10.0 eV (scheelite).", "Measured: optical gap 10.5 eV (host band transition energy)."], "structure": {"origin_choice": 2, "cell": {"a": 5.158, "c": 10.73}, "sites": [["Li", "4a", 0, 0.25, 0.125], ["Y", "4b", 0, 0.25, 0.625], ["F", "16f", 0.1638, 0.0305, 0.794]], "relaxed_in": "r²SCAN", "starting_structure": "a measured one from the Crystallography Open Database"}, "ground_state": {"method": "r²SCAN", "program": "dft", "energy_above_hull_meV_per_atom": 0, "band_gap_eV": 8.92, "magnetic_order": "none"}, "notes_on_the_results": {"notes": ["Spin–orbit coupling doesn't change the gap in r²SCAN on this structure, and so is taken not to change HSE06's.", "The remaining notes are on the crystal's structure and ground state.", "Learned potentials relaxed some other structures of this formula and put them higher, and DFT didn't calculate them, so one may still be lower."], "on_the_method": {"known_error": "In our tests on 19 halides to which it gave over 6 eV, HSE06 was 2 eV narrower than the measured gap on average."}}, "run_times": {"this_property": ["HSE06 single point with band energies (12 atoms, 32 k-points, bands at 4 k-points): 12 s on 16 vCPUs (AMD EPYC).", "r²SCAN+SOC single point with band energies (12 atoms, 75 k-points, with a search for the band edges over many further k-points): 8 s on 16 vCPUs (AMD EPYC).", "Together these used 5.3 vCPU-minutes.", "Of these, the runs added for a study of the band edges with spin–orbit coupling (methods run: r²SCAN+SOC) used 2.1 vCPU-minutes.", "A calculation may also rest on runs that weren't added for it."]}}